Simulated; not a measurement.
{"formula": "Sr2Zn2O2SeS", "space_group": "P3m1", "property": "point defect", "of": {"defect": "N on Se's site"}, "method": {"name": "HSE06 supercell at one k-point, with the atoms held where r²SCAN left them after a search in PBEsol, and corrected for its size", "program": "VASP 6.6.1, with our DFT code for the band gap and the permittivities, and pydefect 0.10.1 for the correction"}, "notes": ["Charges from +1 to −1 were calculated, in a supercell of 56 atoms whose images lie 10.5 Å apart. There, at one mean-value k-point, away from Γ, VASP relaxed ten defect structures with PBEsol, and then, with r²SCAN, the best at each charge that the defect held. A relaxation stops, often at its first step in the second functional, once it is predicted to gain under 4 meV more in the first or 8 meV in the second, and that gain is counted. One that runs out of steps may have up to 50 meV left. The size correction (after Kumagai and Oba) uses a static permittivity of 9.2 to 10.9 by axis.", "Only the nearest neighbours are listed, so longer bonds may be left out.", "The remaining notes are on the crystal's structure and ground state.", "The gap in r²SCAN is typically 20 to 30% too narrow, by our tests."], "caution": "Some of these results are doubtful; see the notes after them.", "structure": {"cell": {"a": 3.968, "c": 11.684}, "sites": [["Sr", "1a", 0, 0, 0], ["Sr", "1b", "1/3", "2/3", 0.4887], ["Zn", "1c", "2/3", "1/3", 0.2643], ["Zn", "1c", "2/3", "1/3", 0.7754], ["O", "1c", "2/3", "1/3", 0.4257], ["O", "1c", "2/3", "1/3", 0.9369], ["Se", "1a", 0, 0, 0.6931], ["S", "1b", "1/3", "2/3", 0.1945]], "relaxed_in": "r²SCAN", "starting_structure": "a calculated one from the Open Quantum Materials Database"}, "values": {"host_band_gap_eV": 3.1, "stable_charges": [0, -1], "transition_levels": [{"charges": "0/-1", "above_valence_band_eV": 1.02, "below_conduction_band_eV": 2.08}]}, "ground_state": {"method": "r²SCAN", "program": "our DFT code", "energy_above_hull_meV_per_atom": 3, "magnetic_order": "none"}, "notes_on_the_results": {"notes": ["VASP then ran HSE06 on three of the defect's structures and on the perfect cell, with the atoms held. Those are the states that were stable in r²SCAN or might become so, and the hybrid hasn't tested any other charge. The valence-band top is the perfect cell's highest level, moved by r²SCAN's step from its k-point to the true top, and the gap of 3.1 eV is HSE06's by our DFT code.", "As the Fermi level rises through the gap, the defect's charge goes from 0 to −1. (0/−1) lies 1.02 eV above the valence-band top and 2.08 eV below the conduction-band bottom. No positive state was found to be stable in the gap (though the crossing (+1/0) lies only 0.13 eV inside the valence band).", "Counting from the valence-band top, the study from r²SCAN's energies, in the same gap, has (+1/0) at 0.07 eV; (0/−1) at 0.97 eV. Not all of that study's levels are settled.", "At a charge of −1, it has 3 Zn at 1.98 Å and 3 Sr at 3.10 Å, where Se had 3 Zn at 2.48 Å and 3 Sr at 3.31 Å. At a charge of 0, with one unpaired electron and 81% of the atoms' spin on one N, it has 3 Zn at 1.99 Å, where Se had 3 Zn at 2.48 Å and 3 Sr at 3.31 Å (of which 3 Sr are now 3.67 Å away), and lies 0.5 Å off the site.", "HSE06 often makes so wide a gap too narrow, by a few tenths of an eV or, in the widest, by over 2 eV, so levels may lie further from one edge or both than is given, and one just inside the true gap may be missed."], "on_the_method": {"known_error": "Only two deep acceptors' levels were checked, which were 0.06 and 0.13 eV deeper than measured."}}, "run_times": {"this_property": ["Our DFT code, r²SCAN single point (8 atoms, 72 k-points): 7 s on 4 vCPUs (AMD EPYC).", "Our DFT code, HSE06 single point (8 atoms, 72 k-points): 36 s on 16 vCPUs (AMD EPYC).", "Our DFT code, r²SCAN single point with band energies (8 atoms, 144 k-points, bands at 4 k-points): 7 s on 4 vCPUs (AMD EPYC).", "Our DFT code, r²SCAN DFPT Γ-point phonons, permittivity and Born charges with their ground state (8 atoms, 144 k-points, further k-points of its own for the field's response): 40 s on 16 vCPUs (AMD EPYC).", "pydefect, finite-size charge corrections, 12 runs: 2 to 3 s each on 4 vCPUs, summing to 25 s.", "Its runs, timed or not, include those on the perfect crystal, and the semilocal search for the defect's structures."]}}